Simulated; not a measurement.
{"what": "The least recoil energy that knocks F off a surface, as in sputtering and in the ion step of plasma atomic layer etching", "surface": "Si(111), with one H on each top Si atom, then modified (added HF: 4 in the cell, or 3.5 per nm²)", "kick": "It's given to the F atom, along the outward normal.", "series": "Other records change the material, its ending, the modifier, its coverage, the kicked atoms or the angle.", "method": "Born–Oppenheimer molecular dynamics in plane-wave PAW DFT, with r²SCAN in VASP, a cutoff of 400 eV and no dipole correction. It has a shifted 2×2 mesh, Gaussian smearing of 0.08 eV, whose free energy it follows, and the PAW files F, H and Si.", "search": "The kicked atoms are given one common velocity, and the rest start still, at 0 K. Velocity Verlet moves them on VASP's forces, with no thermostat and a time step that keeps each move under about 0.1 Å. As bonds stretch, the electrons are solved again from spin-polarised starts, and a lower state is taken. A trial near the threshold then goes back to about where that state became the lower. The energy that it still gains is added to the outward motion of the kicked atoms and their ligands. A trial ends once the leading atom has turned back, or has come clear, with whatever it carries, by 2.5 Å more than the covalent radii's sum and at least 4 Å, or by 0.8 Å less once it's over the whole slab and pulled by under 0.2 eV/Å. One that does neither in 1.6 ps or 700 steps, or that nears the slab's next image, counts as not leaving. One that is clear counts as leaving if it has energy to spare. That is its kinetic energy along the normal, less the binding that remains and the numerical drift of the total energy, of which a hot molecule, or one with atoms that weren't kicked, is charged only its rise's share. The binding comes from the slab and the fragment calculated apart, each neutral and as it stands. Kicks are tried until one that takes it off and one that doesn't lie within 6%. That assumes that a stronger kick never does less, which can fail where the atom runs into others or can take them with it. Where that seemed likely, a weaker kick was tried too.", "limits": "This is one site and one direction, and counts only the first flight. What leaves is taken to be neutral, and the electrons stay in their lowest state that was found. Their total spin is free to change, which a real flight may be too quick for, and would then cost more. There are no vibrations, which would spread the threshold, and no spin–orbit coupling, which would lower it for a heavy open-shell atom. It isn't the ion energy at which sputtering begins, since an ion passes on only part of its energy, and that has to be turned outwards.", "check_against_measurements": "Three thresholds in r²SCAN were checked against electron-beam damage. A threshold's largest part is the energy to free an atom, which was checked by 24 elements' cohesive energies, without zero-point or spin–orbit terms. In r²SCAN those are a mean of 0.36 eV (6%) off, and the differences between elements 0.51 eV (25%), of which 94% have the right sign. The three thresholds meet the marks that were set beforehand, but those differences miss theirs, of 20%, so a comparison between elemental solids is rough. Its bonds to other elements weren't checked.", "slab": "F₄H₂₂Si₅₄, over 115 Å². The slab was cut from the bulk crystal, with 3 bilayers and an H-capped back. The lowest bilayer and its H are held. The modified layer is the lowest, in r²SCAN+rVV10 in our DFT code, of those that learned potentials proposed after 6,977 trial structures. A plasma leaves a layer that is less ordered, and often thicker. Its lattice is r²SCAN+rVV10's, from our DFT code. Its free atoms were relaxed in r²SCAN in VASP, to a largest force of 0.02 eV/Å.", "threshold_in_r²SCAN": {"eV": 4.54, "between_eV": [4.417, 4.66], "found": "as the middle of those two kicks, to within 2.7%", "the_F_leaves_just_above_it_as": "F₃Si"}, "the_kicked_atoms": {"about": "In r²SCAN, before the kick. Bonds are judged by distance, up to 1.25 times the covalent radii's sum, but none is counted between a compound's cations, and only one for an H on a non-metal. Bader's charges scatter by about 0.1 e between like atoms, and divide a bond between the host's own atoms unreliably.", "kicked_mass_Da": 19.0, "depth_of_the_F_under_the_highest_atom_Å": 0.28, "bonds_to_the_rest_Å": {"F–Si": [1.59]}, "Bader_charges_e": {"the_kicked_F": -0.84, "mean_of_the_atoms_that_hold_it": {"Si": 2.1}}, "the_slab's_gap_on_these_k_points_eV": 1.59}, "frozen_removal_energy": {"about": "The energy to take the kicked atoms far away with every atom frozen, theirs and the slab's, as single points on the r²SCAN structure. The slab and the free atoms are each neutral, and each the lowest that a few starting spins led to. The other methods start from r²SCAN's electronic states, and only rVV10 has long-range dispersion. Nothing relaxes, so it's more than a desorption energy.", "eV": {"r²SCAN": 6.76, "r²SCAN+rVV10": 6.8, "PBEsol": 7.06, "RPBE": 6.43, "HSE06": 6.62}, "the_methods": "agree that it costs energy", "spread_eV": 0.63, "spread_%_of_r²SCAN's": 9.3, "moments_in_r²SCAN_μB": {"free F": 1, "the slab that is left": 1.0}}, "trials_in_r²SCAN": [{"kick_eV": 3.754, "outcome": "the F turned back", "after_fs": 112, "steps_calculated": 75, "highest_rise_Å": 2.0, "drift_of_the_total_energy_%_of_the_kick": 3.7}, {"kick_eV": 4.417, "outcome": "the F turned back", "after_fs": 199, "steps_calculated": 137, "highest_rise_Å": 2.53, "gained_by_changes_of_spin_state_eV": 0.03, "drift_of_the_total_energy_%_of_the_kick": 3.0}, {"kick_eV": 4.66, "outcome": "F₃Si leaves", "after_fs": 476, "steps_calculated": 322, "highest_rise_Å": 3.6, "binding_that_remains_eV": 0.01, "spare_eV": 0.01, "gained_by_changes_of_spin_state_eV": 0.04, "drift_of_the_total_energy_%_of_the_kick": 8.3}, {"kick_eV": 5.406, "outcome": "F₃Si leaves", "after_fs": 177, "steps_calculated": 123, "highest_rise_Å": 2.5, "kinetic_energy_along_the_normal_eV": 0.46, "binding_that_remains_eV": 0.04, "spare_eV": 0.38, "gained_by_changes_of_spin_state_eV": 0.02, "drift_of_the_total_energy_%_of_the_kick": 2.9}, {"kick_eV": 6.801, "outcome": "F₃Si leaves", "after_fs": 140, "steps_calculated": 96, "highest_rise_Å": 2.63, "kinetic_energy_along_the_normal_eV": 0.79, "binding_that_remains_eV": 0.15, "spare_eV": 0.59, "gained_by_changes_of_spin_state_eV": 0.04, "drift_of_the_total_energy_%_of_the_kick": 2.7}, {"kick_eV": 9.191, "outcome": "F₃Si leaves", "after_fs": 117, "steps_calculated": 90, "highest_rise_Å": 3.06, "kinetic_energy_along_the_normal_eV": 1.19, "binding_that_remains_eV": 0.11, "spare_eV": 1.01, "gained_by_changes_of_spin_state_eV": 0.04, "drift_of_the_total_energy_%_of_the_kick": 2.2}, {"kick_eV": 9.76, "outcome": "F₃Si leaves", "after_fs": 122, "steps_calculated": 92, "highest_rise_Å": 3.74, "kinetic_energy_along_the_normal_eV": 1.24, "binding_that_remains_eV": 0.03, "spare_eV": 1.15, "gained_by_changes_of_spin_state_eV": 0.03, "drift_of_the_total_energy_%_of_the_kick": 1.3}], "the_slowest_flight_that_left": {"about": "In r²SCAN, after the kick of 4.66 eV. The rise, the kinetic energy and the pull are along the normal, for the centre of mass of the kicked atoms with any ligands that hung on them, less any that have broken away. Their moment is that within the PAW spheres, which hold only part of it.", "columns": ["fs", "rise_Å", "kinetic_energy_eV", "the_cell's_potential_energy_eV", "pull_back_eV_per_Å", "moment_μB"], "rows": [[8.06, 0.53, 3.73, 0.82, 3.08, 0.0], [17.01, 1.01, 1.99, 1.71, 3.97, 0.0], [36.51, 1.51, 0.11, 1.98, 0.0], [56.01, 2.01, 0.8, 3.12, 3.32, 0.0], [146.01, 2.51, 0.06, 4.14, 2.38, 0.06], [285.51, 3.03, 0.5, 3.45, 0.75, 0.06], [435.51, 3.51, 0.09, 3.88, -0.91, 0.06]], "hardest_pull_eV_per_Å": 4.21, "at_a_rise_of_Å": 1.25, "as_F₃Si_comes_clear": {"angle_from_the_normal_deg": 58, "kinetic_energy_of_its_sideways_motion_eV": 0.18, "kinetic_energy_of_its_rotation_and_vibration_eV": 1.03, "kinetic_energy_of_the_slab_eV": 0.2, "largest_move_of_an_atom_of_the_slab_Å": 0.18}}, "least_energy_of_a_particle_that_could_give_the_kick": {"about": "By the kinematics of one elastic head-on collision, from the r²SCAN threshold. They hold only for one direct hit from behind the atom, as by an electron that has crossed a thin foil, and aren't thresholds for a plasma's ions.", "an_ion_eV": {"He": 7.89, "Ne": 4.54, "Ar": 5.19, "Kr": 7.53, "Xe": 10.3}, "an_electron_keV": 37.9}, "tests_of_the_method": {"The frozen removal energy in r²SCAN on a Γ-centred 3×3 mesh": {"eV": 6.76, "difference_eV": 0.0, "difference_%": 0.0}}, "structure": {"about": "In Å, with atoms counted from 0.", "cell": [[11.531, 0.0, 0.0], [-5.766, 9.986, 0.0], [0.0, 0.0, 25.7]], "symbols": ["Si", "Si", "Si", "Si", "Si", "Si", "Si", "Si", "Si", "Si", "Si", "Si", "Si", "Si", "Si", "Si", "Si", "Si", "H", "H", "H", "H", "H", "H", "H", "H", "H", "Si", "Si", "Si", "Si", "Si", "Si", "Si", "Si", "Si", "Si", "Si", "Si", "Si", "Si", "Si", "Si", "Si", "Si", "Si", "Si", "Si", "Si", "Si", "Si", "Si", "Si", "Si", "Si", "Si", "Si", "Si", "Si", "Si", "Si", "Si", "Si", "F", "H", "H", "H", "H", "H", "H", "H", "H", "H", "F", "H", "F", "H", "F", "H", "H"], "positions": [[1.922, 7.767, 3.496], [5.766, 1.11, 3.496], [3.844, 4.438, 3.496], [5.766, 7.767, 3.496], [9.609, 1.11, 3.496], [7.687, 4.438, 3.496], [-1.922, 7.767, 3.496], [1.922, 1.11, 3.496], [0.0, 4.438, 3.496], [0.0, 6.658, 4.28], [3.844, 0.0, 4.28], [1.922, 3.329, 4.28], [3.844, 6.658, 4.28], [7.687, 0.0, 4.28], [5.766, 3.329, 4.28], [-3.844, 6.658, 4.28], [0.0, 0.0, 4.28], [-1.922, 3.329, 4.28], [1.922, 7.767, 2.0], [5.766, 1.11, 2.0], [3.844, 4.438, 2.0], [5.766, 7.767, 2.0], [9.609, 1.11, 2.0], [7.687, 4.438, 2.0], [-1.922, 7.767, 2.0], [1.922, 1.11, 2.0], [0.0, 4.438, 2.0], [3.85, 6.663, 6.636], [7.677, -0.006, 6.633], [5.754, 3.32, 6.633], [-3.84, 6.644, 6.614], [-5.77, 9.994, 6.626], [-1.919, 3.33, 6.635], [0.009, 6.659, 6.632], [3.843, 0.002, 6.632], [1.924, 3.337, 6.634], [1.933, 5.554, 7.43], [-0.012, 8.872, 7.436], [3.829, 2.214, 7.442], [5.775, 5.543, 7.405], [3.846, 8.887, 7.417], [7.683, 2.217, 7.407], [-1.917, 5.556, 7.41], [-3.85, 8.862, 7.361], [0.009, 2.223, 7.425], [5.828, 5.491, 9.747], [3.822, 8.967, 9.762], [7.668, 2.192, 9.754], [-1.902, 5.542, 9.755], [-3.913, 11.733, 13.108], [-0.012, 2.261, 9.777], [1.95, 5.574, 9.783], [-0.003, 8.87, 9.793], [3.834, 2.238, 9.807], [3.881, 4.472, 10.543], [1.952, 7.798, 10.537], [5.748, 1.102, 10.554], [7.727, 4.389, 10.503], [7.699, 4.452, 12.822], [9.593, 1.165, 10.541], [0.014, 4.465, 10.519], [-1.681, 7.594, 10.832], [1.883, 1.363, 10.79], [6.454, 3.699, 13.462], [-1.96, 1.156, 12.032], [3.906, 4.486, 12.032], [5.986, 6.862, 10.281], [-0.03, 4.469, 12.008], [5.074, 8.383, 10.297], [-1.159, 7.278, 12.191], [-3.854, 8.824, 8.849], [-3.944, 9.871, 10.701], [1.942, 7.8, 12.029], [-3.799, 13.3, 13.462], [-2.977, 8.285, 10.998], [8.991, 3.799, 13.474], [-5.183, 11.238, 13.689], [7.639, 5.95, 13.348], [-2.768, 11.047, 13.752], [5.783, 1.108, 12.045]], "held_atoms": [0, 1, 2, 3, 4, 5, 6, 7, 8, 9, 10, 11, 12, 13, 14, 15, 16, 17, 18, 19, 20, 21, 22, 23, 24, 25, 26], "kicked_atoms": [75], "direction_of_the_kick": [0, 0, 1], "moves_of_over_0.2_Å_by_the_end_of_the_trial_at_4.66_eV": {"Si 58": [-2.2, 1.02, 3.4], "F 63": [-1.89, 0.89, 1.71], "F 75": [-4.52, 2.65, 3.59], "F 77": [-1.09, 0.56, 2.18]}}, "run_times": ["r²SCAN relaxation in VASP (80 atoms): 969 s on 32 vCPUs (Intel Xeon).", "single point in VASP (r²SCAN), 9 runs (76 to 80 atoms): 90 to 453 s each on 32 vCPUs (AMD EPYC, Intel Xeon).", "single points of a free atom or molecule in VASP, in several spin states (r²SCAN), 6 runs (1 to 4 atoms): 45 to 86 s each on 16 vCPUs (AMD EPYC, Intel Xeon).", "a leg of a r²SCAN trajectory in VASP, 22 runs (80 atoms): 470 to 4,920 s each on 32 vCPUs (AMD EPYC, Intel Xeon).", "single points in VASP (r²SCAN, r²SCAN+rVV10, PBEsol, RPBE), 2 runs (79 to 80 atoms): 156 to 201 s each on 32 vCPUs (AMD EPYC, Intel Xeon).", "single points of a free atom or molecule in VASP, in several spin states (r²SCAN, r²SCAN+rVV10, PBEsol, RPBE) (1 atoms): 59 s on 16 vCPUs (AMD EPYC).", "r²SCAN single point in VASP, with Bader's charges by critic2 (80 atoms): 95 s on 32 vCPUs (Intel Xeon).", "single points in VASP (r²SCAN, HSE06), 2 runs (79 to 80 atoms): 782 to 1,880 s each on 32 vCPUs (AMD EPYC).", "single points of a free atom or molecule in VASP, in several spin states (r²SCAN, HSE06) (1 atoms): 47 s on 16 vCPUs (AMD EPYC)."]}